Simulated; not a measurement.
{"formula": "NdAlGe", "space_group": "I4_1md", "property": "cell", "units": {"volume": "Å³ per atom", "a": "Å", "c": "Å"}, "notes": ["A calculated cell leaves out zero-point and thermal expansion, unless its method names them.", "The starting structure is a calculated one from the Materials Project, with 6 atoms in the primitive cell.", "Our PAW files hold the 4f electrons of Nd in the core, as those of a trivalent ion, so its 4f moments and levels are left out unless a method treats that shell by name.", "A method without structure_from relaxed the crystal itself. Its time sums all of its runs on this crystal, with any search of magnetic orders. A method with structure_from starts from that ground state, whose runs its time leaves out, and so does one with relaxed_again_from, which then relaxes the crystal by its own method. Runs on elements and free atoms, which many crystals share, are mostly left out too. Machines differ, so like runs' times can differ severalfold. K-points are counted before symmetry."], "calculated": {"the local density approximation": [{"method": "LDA", "program": "our DFT code", "values": {"volume": 21.07, "a": 4.173, "c": 14.524}, "vCPU_hours": 0.13, "longest_run": "Our DFT code, LDA relaxation (6 atoms, 400 k-points, 4 steps): 17 s on 4 vCPUs (AMD EPYC)"}], "GGAs": [{"method": "AM05", "program": "VASP 6.6.1", "values": {"volume": 21.61, "a": 4.206, "c": 14.662}}, {"method": "BLYP", "program": "our DFT code", "values": {"volume": 23.59, "a": 4.371, "c": 14.82}, "vCPU_hours": 0.15, "longest_run": "Our DFT code, BLYP relaxation (6 atoms, 400 k-points, 5 steps): 17 s on 4 vCPUs (AMD EPYC)"}, {"method": "PBE", "program": "our DFT code", "values": {"volume": 22.46, "a": 4.272, "c": 14.767}, "vCPU_hours": 0.21, "longest_run": "Our DFT code, PBE single point with band energies (6 atoms, 400 k-points, bands at 546 k-points): 27 s on 16 vCPUs (Intel Xeon)"}, {"method": "PBEsol", "program": "our DFT code", "values": {"volume": 21.65, "a": 4.211, "c": 14.654}, "vCPU_hours": 0.12, "longest_run": "Our DFT code, PBEsol relaxation (6 atoms, 147 k-points, 6 steps): 13 s on 4 vCPUs (AMD EPYC)"}, {"method": "revPBE", "program": "our DFT code", "values": {"volume": 22.87, "a": 4.301, "c": 14.834}, "vCPU_hours": 0.12, "longest_run": "Our DFT code, revPBE relaxation (6 atoms, 288 k-points, 3 steps): 14 s on 4 vCPUs (AMD EPYC)"}, {"method": "RPBE", "program": "our DFT code", "values": {"volume": 23.03, "a": 4.313, "c": 14.858}, "vCPU_hours": 0.12, "longest_run": "Our DFT code, RPBE single point with band energies (6 atoms, 400 k-points, bands at 172 k-points): 14 s on 4 vCPUs (AMD EPYC)"}], "GGAs with dispersion forces": [{"method": "BEEF-vdW", "program": "VASP 6.6.1", "values": {"volume": 22.52, "a": 4.274, "c": 14.79}}, {"method": "optB86b-vdW", "program": "VASP 6.6.1", "values": {"volume": 22.02, "a": 4.24, "c": 14.697}}, {"method": "optB88-vdW", "program": "VASP 6.6.1", "values": {"volume": 22.36, "a": 4.27, "c": 14.712}}, {"method": "PBE+D3", "program": "our DFT code", "values": {"volume": 21.68, "a": 4.214, "c": 14.655}, "vCPU_hours": 0.14, "longest_run": "Our DFT code, PBE+D3 relaxation (6 atoms, 400 k-points, 4 steps): 18 s on 4 vCPUs (AMD EPYC)"}, {"method": "rev-vdW-DF2", "program": "VASP 6.6.1", "values": {"volume": 22.08, "a": 4.245, "c": 14.702}}, {"method": "revPBE+D3", "program": "our DFT code", "values": {"volume": 21.43, "a": 4.193, "c": 14.628}, "vCPU_hours": 0.14, "longest_run": "Our DFT code, revPBE+D3 relaxation (6 atoms, 400 k-points, 4 steps): 18 s on 4 vCPUs (AMD EPYC)"}, {"method": "rVV10", "program": "VASP 6.6.1", "values": {"volume": 22.84, "a": 4.304, "c": 14.794}}, {"method": "vdW-DF-cx", "program": "VASP 6.6.1", "values": {"volume": 21.78, "a": 4.219, "c": 14.68}}, {"method": "vdW-DF2", "program": "VASP 6.6.1", "values": {"volume": 24.08, "a": 4.404, "c": 14.901}}, {"method": "vdW-DF3-opt2", "program": "VASP 6.6.1", "values": {"volume": 21.99, "a": 4.238, "c": 14.689}}], "meta-GGAs": [{"method": "LAK", "program": "VASP 6.6.1", "values": {"volume": 22.89, "a": 4.313, "c": 14.765}}, {"method": "MS2", "program": "VASP 6.6.1", "values": {"volume": 21.6, "a": 4.208, "c": 14.64}}, {"method": "revTPSS", "program": "VASP 6.6.1", "values": {"volume": 21.73, "a": 4.216, "c": 14.67}}, {"method": "r²SCAN", "program": "our DFT code", "values": {"volume": 22.25, "a": 4.267, "c": 14.663}, "vCPU_hours": 0.15, "longest_run": "Our DFT code, r²SCAN relaxation (6 atoms, 288 k-points, 4 steps): 16 s on 4 vCPUs (AMD EPYC)"}, {"method": "r²SCAN", "program": "VASP 6.6.1", "values": {"volume": 22.25, "a": 4.267, "c": 14.662}}, {"method": "r²SCAN+D3", "program": "our DFT code", "values": {"volume": 21.9, "a": 4.241, "c": 14.613}, "vCPU_hours": 0.15, "longest_run": "Our DFT code, r²SCAN+D3 single point (6 atoms, 800 k-points): 14 s on 4 vCPUs (AMD EPYC)"}, {"method": "r²SCAN+D4", "program": "our DFT code", "values": {"volume": 22.05, "a": 4.252, "c": 14.635}, "vCPU_hours": 0.18, "longest_run": "Our DFT code, r²SCAN+D4 relaxation (6 atoms, 288 k-points, 4 steps): 16 s on 4 vCPUs (AMD EPYC)"}, {"method": "r²SCAN+rVV10", "program": "our DFT code", "values": {"volume": 22.04, "a": 4.25, "c": 14.639}, "vCPU_hours": 0.24, "longest_run": "Our DFT code, r²SCAN+rVV10 single point with band energies (6 atoms, 400 k-points, bands at 172 k-points): 24 s on 16 vCPUs (Intel Xeon)"}, {"method": "SCAN", "program": "VASP 6.6.1", "values": {"volume": 21.96, "a": 4.243, "c": 14.636}}], "hybrid functionals": [{"method": "B3LYP", "program": "our DFT code", "values": {"volume": 22.9, "a": 4.321, "c": 14.72}, "vCPU_hours": 8.3, "longest_run": "Our DFT code, B3LYP relaxation (6 atoms, 147 k-points, 5 steps): 28 min on 16 vCPUs (Intel Xeon)"}, {"method": "HSE06", "program": "our DFT code", "values": {"volume": 22.14, "a": 4.259, "c": 14.647}, "vCPU_hours": 4.3, "longest_run": "Our DFT code, HSE06 relaxation (6 atoms, 147 k-points, 4 steps): 16 min on 16 vCPUs (AMD EPYC)"}, {"method": "HSE06+D3", "program": "our DFT code", "values": {"volume": 21.11, "a": 4.182, "c": 14.481}, "vCPU_hours": 1.8, "longest_run": "Our DFT code, HSE06+D3 relaxation (6 atoms, 147 k-points, 5 steps): 4.0 min on 16 vCPUs (AMD EPYC)"}, {"method": "HSEsol", "program": "our DFT code", "values": {"volume": 21.61, "a": 4.22, "c": 14.562}, "vCPU_hours": 3.0, "longest_run": "Our DFT code, HSEsol relaxation (6 atoms, 147 k-points, 5 steps): 8.9 min on 16 vCPUs (Intel Xeon)"}, {"method": "PBE0", "program": "our DFT code", "values": {"volume": 22.07, "a": 4.253, "c": 14.641}, "vCPU_hours": 2.1, "longest_run": "Our DFT code, PBE0 relaxation (6 atoms, 147 k-points, 4 steps): 4.2 min on 16 vCPUs (AMD EPYC)"}, {"method": "r²SCAN0", "program": "our DFT code", "values": {"volume": 22.02, "a": 4.255, "c": 14.597}, "vCPU_hours": 1.9, "longest_run": "Our DFT code, r²SCAN0 relaxation (6 atoms, 147 k-points, 4 steps): 3.6 min on 16 vCPUs (AMD EPYC)"}, {"method": "r²SCANh", "program": "our DFT code", "values": {"volume": 22.16, "a": 4.265, "c": 14.624}, "vCPU_hours": 1.4, "longest_run": "Our DFT code, r²SCANh relaxation (6 atoms, 147 k-points, 4 steps): 2.1 min on 16 vCPUs (AMD EPYC)"}]}, "without_a_value": [{"methods": ["OFR2 in VASP"], "why": "Our set-up doesn't run it."}]}